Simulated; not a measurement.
{"formula": "NiCO3", "space_group": "R-3c", "property": "lattice thermal conductivity", "of": {"temperature_K": 600}, "method": {"name": "the phonons' Boltzmann equation with three-phonon, four-phonon and isotope scattering but none by spins, and wave-like tunnelling between branches, on forces from r²SCAN+U", "program": "The DFT code, phono3py 4.13 and FourPhonon 1.3, with our own scripts for the force constants", "known_error": "In our test of r²SCAN near 300 K on 44 crystals that are bonded in three dimensions, it lay typically 13% above single crystals' measured values and 50% above polycrystals', and one in ten was off by a factor of 2. None of those was a metal or a magnet, or held hydrogen."}, "notes": ["The conductivity is a mean over directions, for the perfect lattice as it is at 0 K, whether or not that survives to this temperature.", "The force constants were fitted to the forces in 96 randomly displaced supercells, with Born charges found by perturbation theory with PBEsol+U, on the crystal as relaxed in that, with a U of 6.2 eV on Ni.", "The forces are those of the antiferromagnetic state that was calculated, at 0 K. Heat that the spins carry is left out, and so is their scattering of phonons. That scattering would lower the lattice's part, above all where the spins are disordered. In our test at 300 K, MnF₂, MnO and MnTe, and NiO and Fe₂O₃ with a U, came out at 0.7 to 1.4 times their measured conductivities, but Cr₂O₃ at 3.4 times.", "The strongest bonds set the cubic forces' share, which says little of a loosely held atom.", "The carriers' medians are weighted by the heat that each mode carries, and that of the free path needn't be the product of the other two. These medians follow whichever modes still carry the heat, so more scattering can raise them.", "Branches are counted from the lowest at each wavevector.", "The phonons' mesh has 1,089 wavevectors, and a listed mode's share of the heat is that of all its equivalent wavevectors together. The modes nearest Γ also stand for the longer waves that the mesh misses, so their shares, and those of the lowest frequencies, depend on the mesh.", "Tunnelling between branches is in the conductivity, and is left out of the shares of the heat and of the medians.", "The grains' walls are taken to scatter every phonon. The values by axis within one grain have the bulk crystal's tunnelling.", "The heat capacity and the diffusivity too are the vibrations' alone.", "Wavevectors q are in the reciprocal axes of the conventional cell.", "The remaining notes are on the crystal's structure and ground state.", "In our tests on oxides of divalent Mn or Ni, the gap in r²SCAN with a U was mostly too narrow, by up to 1.8 eV.", "r²SCAN+U can choose the wrong magnetic order, or give one to a crystal that really has none."], "caution": "The crystal's structure or ground state is in some doubt; see the notes after the results.", "structure": {"cell": {"a": 4.607, "c": 14.694}, "sites": [["Ni", "6b", 0, 0, 0], ["C", "6a", 0, 0, 0.25], ["O", "18e", 0.2787, 0, 0.25]], "relaxed_in": "r²SCAN+U (U = 2.4 eV on Ni)", "starting_structure": "a measured one from the Crystallography Open Database"}, "values": {"conductivity_W_per_m_K": 6.9, "conductivity_by_axis_W_per_m_K": {"a": 7.0, "b": 7.0, "c": 6.7}, "isotopically_pure_conductivity_W_per_m_K": 6.9, "conductivity_in_100_nm_grains_W_per_m_K": 5.7, "conductivity_by_axis_within_one_100_nm_grain_W_per_m_K": {"a": 5.8, "b": 5.8, "c": 5.3}, "frequency_below_which_heat_is_carried_in_100_nm_grains_cm-1": {"50%": 135, "90%": 270}, "percent_of_heat_by_the_lowest_three_branches_in_100_nm_grains": 68, "lattice_thermal_diffusivity_mm2_per_s": 1.8, "isochoric_heat_capacity_MJ_per_m3_K": 3.77, "heat_carriers": {"median_free_path_nm": 11, "median_speed_km_per_s": 3.8, "median_lifetime_ps": 2.6, "percent_of_heat_capacity_that_carries_half_the_heat": 2.1}, "frequency_below_which_heat_is_carried_cm-1": {"50%": 118, "90%": 259}, "percent_of_heat_by_frequency_cm-1": {"0 to 50": 15, "50 to 100": 24, "100 to 150": 25, "150 to 200": 16, "200 to 250": 8, "250 to 300": 6, "over 300": 5}, "percent_of_heat_by_branch": {"1": 24, "2": 24, "3": 25, "4": 6, "5": 4, "6": 2, "7 to 30": 15}, "modes_that_carry_the_most_heat": [{"branch": 2, "at": "q = (1/11, 0, 0)", "equivalent_wavevectors": 6, "frequency_cm-1": 37, "speed_km_per_s": 4.9, "lifetime_ps": 23, "percent_of_heat": 3.8}, {"branch": 3, "at": "q = (0, 0, 1/3)", "equivalent_wavevectors": 2, "frequency_cm-1": 48, "speed_km_per_s": 6.2, "lifetime_ps": 34, "percent_of_heat": 3.4}, {"branch": 3, "at": "q = (1/11, 0, 0)", "equivalent_wavevectors": 6, "frequency_cm-1": 64, "speed_km_per_s": 8.3, "lifetime_ps": 6.7, "percent_of_heat": 3.2}, {"branch": 3, "at": "q = (0, 1/11, 1/3)", "equivalent_wavevectors": 6, "frequency_cm-1": 74, "speed_km_per_s": 6.9, "lifetime_ps": 7.5, "percent_of_heat": 2.2}, {"branch": 2, "at": "q = (1/11, 0, 1/3)", "equivalent_wavevectors": 6, "frequency_cm-1": 42, "speed_km_per_s": 4.0, "lifetime_ps": 22, "percent_of_heat": 2.1}, {"branch": 1, "at": "q = (1/11, 0, 1/3)", "equivalent_wavevectors": 6, "frequency_cm-1": 41, "speed_km_per_s": 3.9, "lifetime_ps": 18, "percent_of_heat": 1.7}, {"branch": 1, "at": "q = (0, 1/11, 1/3)", "equivalent_wavevectors": 6, "frequency_cm-1": 44, "speed_km_per_s": 4.1, "lifetime_ps": 16, "percent_of_heat": 1.6}, {"branch": 3, "at": "q = (1/11, 1/11, 1/3)", "equivalent_wavevectors": 12, "frequency_cm-1": 116, "speed_km_per_s": 7.3, "lifetime_ps": 2.6, "percent_of_heat": 1.4}], "heat_capacity_weighted_anharmonic_linewidth_percent_of_frequency": 2.3, "cubic_forces_at_classical_thermal_displacements_percent_of_harmonic": 17, "four_phonon_percent_of_heat_carrying_phonons_scattering": 13, "tunnelling_percent_of_conductivity": 6}, "ground_state": {"method": "r²SCAN+U", "program": "dft", "energy_above_hull_meV_per_atom": 0, "magnetic_order": "antiferromagnetic"}, "notes_on_the_results": {"notes": ["The conductivity would be 23% higher without four-phonon scattering, and 1% higher in the relaxation-time approximation.", "Our own correction for the longest sound waves, which phono3py's mesh samples poorly, gives 9% of the conductivity.", "Tunnelling isn't calculated again for the mean values without four-phonon scattering, with one isotope of each element and in grains, but is held at 0.40 W/(m K).", "By the fitted force constants, the lowest optical mode at Γ is 218 cm⁻¹, with 55% of its kinetic energy on O and 38% on Ni; and the lowest mode of the waves that double the cell, at q = (0, 0, 3/2), is 130 cm⁻¹, moving the atoms mostly perpendicular to c, with 52% of its kinetic energy on Ni and 39% on O.", "A separate calculation of its harmonic spectrum, by frozen waves, found no imaginary mode at its own wavevectors.", "The remaining notes are on the crystal's structure and ground state.", "In rougher runs, whose k-points may differ, another magnetic order has nearly the lowest one's energy, and a gap in r²SCAN+U that is about 0.4 eV narrower."]}, "run_times": {"this_property": ["Drawing of randomly displaced supercells: 2 s on 4 vCPUs (AMD EPYC).", "r²SCAN+U single point, 88 runs (spin-polarised): from 8 s (30 atoms, 18 k-points) to 39 s (50 atoms, 12 k-points) on 16 vCPUs, summing to 19 min.", "r²SCAN+U single point, 12 runs (30 atoms, spin-polarised): from 17 s to 31 s (both of those: 12 k-points) on 4 vCPUs (AMD EPYC), summing to 5.1 min.", "PBEsol+U single point, 2 runs (10 atoms, spin-polarised): 7 s (100 k-points) and 18 s (448 k-points) on 4 vCPUs (AMD EPYC).", "PBEsol+U relaxation (10 atoms, 100 k-points, spin-polarised, 6 steps): 9 s on 4 vCPUs (AMD EPYC).", "PBEsol+U single point with band energies (10 atoms, 448 k-points, bands at 140 k-points, spin-polarised): 9 s on 16 vCPUs (AMD EPYC).", "PBEsol+U single point with band energies, 2 runs (10 atoms, 448 k-points, spin-polarised): 12 s (bands at 19 k-points) and 17 s (bands at 58 k-points) on 4 vCPUs (AMD EPYC).", "PBEsol+U DFPT permittivity and Born charges with their ground state (10 atoms, 100 k-points, spin-polarised): 33 s on 16 vCPUs (AMD EPYC).", "phono3py and FourPhonon, phonon Boltzmann transport with three-phonon scattering and randomly sampled four-phonon processes, after a fit of force constants to given forces (10 atoms, 1,089 three-phonon q-points): 3.7 min on 16 vCPUs (Intel Xeon).", "Together these used 6.7 vCPU-hours."]}}